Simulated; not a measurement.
{"formula": "Mg2AgZn16", "space_group": "R3m", "property": "relaxed structure and formation energy", "method": {"name": "r²SCAN", "program": "dft", "known_error": "On alloys and other crystals with few anions or none in our tests, it missed measured formation enthalpies by 0.05 eV per atom and volumes by 1.5% on average. Its competing phases and elements may have used any of our builds. Put on one zero, their energies agreed within 0.13 meV per atom in nine of ten, but about one magnetic run in fifty ended in another state."}, "notes": ["A learned potential took the relaxation's first steps, and DFT finished it. No distortion of lower symmetry was looked for, except any that an order of spins or orbitals brings, so the crystal may be unstable against one.", "The hull is built from a list of measured and predicted phases of these elements, in the same method. Most of those were relaxed by a learned potential and then loosely by DFT, which in a few left the potential's cell as it was.", "In our tests the cohesive energies of 22 transition metals missed by 0.4 eV per atom on average, and a compound carries its elements' errors in proportion.", "The states at the Fermi level are averaged over about 0.1 eV.", "A label such as Mg1 counts that element's sites, in the structure's order.", "The formation energy is relative to hcp Mg, fcc Ag and hcp Zn.", "Our list of phases has no other structure of this formula, so none was compared."], "values": {"formation_energy_eV_per_atom": -0.027, "energy_above_hull_meV_per_atom": 40, "cohesive_energy_eV_per_atom": 1.6, "band_gap_eV": 0.0, "states_at_fermi_level_per_eV_per_atom": 0.26, "unenhanced_sommerfeld_coefficient_mJ_per_K2_per_mol_of_atoms": 0.6, "density_g_per_cm3": 6.84, "volume_Å3_per_atom": 15.36, "magnetic_order": "none", "dimensions_of_bonding": 3, "is_polar": true, "nearest_neighbours_Å": {"Zn–Zn": 2.52, "Ag–Zn": 2.72, "Mg–Zn": 3.03}, "neighbours": {"Mg1": "19 Zn at 3.03 to 3.46 Å", "Mg2": "18 Zn at 3.08 to 3.47 Å and 1 Ag at 3.10 Å", "Ag": "13 Zn at 2.72 to 3.01 Å and 1 Mg at 3.10 Å", "Zn1": "12 Zn (3 at 2.62, 3 at 2.77 and 6 at 3.08 Å), 1 Ag at 2.78 Å and 1 Mg at 3.03 Å", "Zn2": "8 Zn at 2.52 to 2.68 Å, 1 Ag at 2.82 Å and 3 Mg (1 at 3.04, 1 at 3.29 and 1 at 3.39 Å) [distorted icosahedron]", "Zn3": "9 Zn at 2.53 to 2.63 Å, 1 Ag at 2.72 Å and 2 Mg at 3.46 and 3.47 Å [distorted icosahedron]", "Zn4": "9 Zn at 2.52 to 2.77 Å and 3 Mg (1 at 3.08, 1 at 3.24 and 1 at 3.43 Å)", "Zn5": "9 Zn (8 at 2.53 to 2.72 and 1 at 3.08 Å), 1 Ag at 3.01 Å and 2 Mg at 3.10 and 3.11 Å"}, "shortest_distances_of_other_pairs_Å": {"Mg–Mg": 3.87}, "lowest_mixture_of_other_formulas": [{"formula": "Mg2Zn11", "space_group": "Pm-3", "share_of_atoms": 0.684, "formation_energy_eV_per_atom": -0.084, "structure_is_from": "the Materials Project"}, {"formula": "AgZn5", "space_group": "P-62m", "share_of_atoms": 0.316, "formation_energy_eV_per_atom": -0.032, "structure_is_from": "OQMD"}], "energy_above_that_mixture_meV_per_atom": 40}, "structure": {"cell": {"a": 8.891, "c": 12.784}, "sites": [["Mg", "3a", 0, 0, 0], ["Mg", "3a", 0, 0, 0.3031], ["Ag", "3a", 0, 0, 0.5458], ["Zn", "3a", 0, 0, 0.7631], ["Zn", "9b", 0.1619, 0.8381, 0.1355], ["Zn", "9b", 0.1688, 0.8312, 0.4826], ["Zn", "9b", 0.1713, 0.8287, 0.8285], ["Zn", "18c", 0.0294, 0.362, 0.3154]], "relaxed_in": "r²SCAN", "before_relaxation": {"source": "a calculated one from the Alexandria database", "space_group": "R3m", "cell": {"a": 8.982, "c": 13.163}, "sites": [["Mg", "3a", 0, 0, 0], ["Mg", "3a", 0, 0, 0.3048], ["Ag", "3a", 0, 0, 0.5498], ["Zn", "3a", 0, 0, 0.7633], ["Zn", "9b", 0.1619, 0.8381, 0.1365], ["Zn", "9b", 0.169, 0.831, 0.4849], ["Zn", "9b", 0.1716, 0.8284, 0.8321], ["Zn", "18c", 0.0282, 0.361, 0.3178]]}}, "notes_on_the_results": {"notes": ["No lower state came from starting with parallel spins."]}, "run_times": {"relaxation_and_ground_state": ["The learned potential PET-MAD, first guess at the structure, which DFT may not use (19 atoms): 17 s on 4 vCPUs (AMD EPYC).", "r²SCAN single point, 2 runs (19 atoms): 15 s (32 k-points, spin-polarised) and 15 s (112 k-points, light settings) on 4 vCPUs (AMD EPYC).", "r²SCAN single point, 3 runs (19 atoms): from 9 s (112 k-points, spin-polarised, light settings) to 13 s (400 k-points) on 16 vCPUs (AMD EPYC), summing to 34 s.", "r²SCAN relaxation (19 atoms, 175 k-points, 9 steps): 33 s on 16 vCPUs (AMD EPYC).", "r²SCAN single point with band energies (19 atoms, 175 k-points, bands at 98 k-points): 25 s on 16 vCPUs (AMD EPYC).", "Together these used 28 vCPU-minutes."]}}